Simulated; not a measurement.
{"formula": "Rh2SnBi", "space_group": "Pmc2_1", "property": "orbital make-up of the electronic states", "method": {"name": "r²SCAN, with Löwdin's projections of the states", "program": "our DFT code", "known_error": "In our tests on 61 crystals, our DFT code and VASP agreed within 0.05 eV on a centre and 1 point on a share nine times in ten, but another choice of orbitals often changes a share by 10 to 60% of itself, and typically moves a centre by 0.1 eV, or by 0.3 for an early metal's d and 0.7 for a metal's p."}, "notes": ["Our DFT code projects the states on free atoms' orbitals, made orthogonal by Löwdin's method, and our own script averages over energy, so counts and shares are approximate.", "A shell's centre is the mean energy of the middle 80% of its filled states, over all its element's atoms, and its marks are the means around their 10% and 90% points. Its count includes its share of the bonds, so a formally empty shell has one too.", "Energies are from the Fermi level, and states are counted down to −12 eV, or −17 for Sn 5s, Sn 5p, Bi 6s and Bi 6p. A shell may have gaps between its marks, so its centre is a mean and needn't be a level. Weight in a distant band can pull a mark far out, and the centre too.", "Densities of states are of both spins, and are converged to about 5%, except beside narrow peaks and in dips. Those at the Fermi level are averaged over about 0.1 eV, so beside a steep edge they take in its tail.", "The rest of the states lies in shells that aren't named, such as most elements' outer s, or in no orbital, as between the atoms. Most metals' empty p shells aren't projected on, so their neighbours' counts and shares take in part of that weight.", "These states are calculated without spin–orbit coupling, which would split Bi 6p and Sn 5p."], "values": {"filled_shells": {"Rh 4d": {"electrons_per_atom": 8.5, "centre_eV": -2.4, "lower_mark_eV": -4.3, "upper_mark_eV": -1.0}, "Sn 5s": {"electrons_per_atom": 1.4, "centre_eV": -7.66, "lower_mark_eV": -8.7, "upper_mark_eV": -3.2}, "Sn 5p": {"electrons_per_atom": 2.5, "centre_eV": -3.26, "lower_mark_eV": -6.3, "upper_mark_eV": -0.8}, "Bi 6s": {"electrons_per_atom": 1.7, "centre_eV": -11.51, "lower_mark_eV": -12.4, "upper_mark_eV": -6.6}, "Bi 6p": {"electrons_per_atom": 3.0, "centre_eV": -3.71, "lower_mark_eV": -6.1, "upper_mark_eV": -1.0}}, "states_at_the_fermi_level_per_eV_per_atom": 0.21, "mean_states_per_eV_per_atom_in_ranges_from_the_fermi_level": {"−1.5 to 0 eV": 0.83, "−0.3 to 0 eV": 0.37, "0 to 0.3 eV": 0.2, "0 to 1.5 eV": 0.38}, "shares_at_the_fermi_level_percent": {"Rh 4d": 52, "Bi 6p": 20, "Sn 5p": 17, "Bi 6s": 3, "Sn 5s": 3, "the rest": 5}, "states_at_the_fermi_level_per_eV_per_atom_of_its_element": {"Rh 4d": 0.22, "Sn 5s": 0.025, "Sn 5p": 0.14, "Bi 6s": 0.026, "Bi 6p": 0.16}}, "structure": {"cell": {"a": 3.97, "b": 6.698, "c": 5.887}, "sites": [["Rh", "2a", 0, 0.0473, 0], ["Rh", "2b", 0.5, 0.4603, 0.0091], ["Sn", "2a", 0, 0.3423, 0.2957], ["Bi", "2b", 0.5, 0.1645, 0.7027]], "relaxed_in": "r²SCAN", "starting_structure": "a calculated one from the Open Quantum Materials Database"}, "ground_state": {"method": "r²SCAN", "program": "our DFT code", "energy_above_hull_meV_per_atom": 0, "magnetic_order": "none"}, "notes_on_the_results": {"notes": ["Within 1.5 eV of the Fermi level the density of states, per eV and atom and averaged over about 0.1 eV, is highest (1.71) at the lower end of that range. Within 1.5 eV of the Fermi level it is lowest (0.19) at +0.10 eV."]}, "run_times": {"this_property": ["Our DFT code, r²SCAN single point with density of states (8 atoms, 324 k-points, 1,870-point k-mesh for the density of states): 68 s on 16 vCPUs (Intel Xeon)."]}}